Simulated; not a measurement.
{"material": "amorphous SiO₂/largely crystalline HfO₂ with an oxide layer of 50% Dy and 50% P", "family": "dipole layers between amorphous silica and largely crystalline hafnia", "design": {"dopant": "Dy", "codopant": "P", "share": 50}, "added_cations_1e14_per_cm2": {"Dy": 3.63, "P": 3.63}, "method": "Learned potentials made this structure. NEP89 quenched the two films, and PET-MAD relaxed them, and then, with every mass set to 25 u, melted the middle of the stack at 5000 K, held it at 3200 K for 4.5 ps, cooled it to 1400 K in 9 ps and then to 100 K, and relaxed it. r²SCAN in our DFT code at 500 eV (PAW, Γ point, dipole correction) then relaxed it for up to 12 steps, towards 0.12 eV/Å. Atoms tagged 0 stayed where the potentials put them, and those tagged 2 moved as one body. The undoped stacks' and crystalline oxides' values were calculated beforehand in our DFT code, with the same PAW files. A threshold shift is the vacuum step of a blank, which is the same stack with a layer of HfO₂, less this stack's. The learned potential is poor for open 4f shells, so it melted Y in place of Dy, and only the DFT relaxation tells the two apart. There Dy is trivalent, with its 4f electrons held in the core, so their levels are left out of the gap. In trials with P alone, no chain of bonds joined the silica to the hafnia in 3 of 16 cells. The shift of such a cell is that of two separate faces with the oxide between them, and not of a bonded gate stack.", "check_against_measurements": "This method missed its check: for six elements, differences between mean shifts were 0.32 V off, where 0.25 was allowed and predicting no change gives 0.44. That supports a large change's direction, and not its size. The other quantities are unchecked. Measured with Dy alone, in other stacks: about −0.25 V from a 1 nm cap, of which an unknown share reached the interface (Van Elshocht et al., Journal of Vacuum Science and Technology B 27, 209, 2009). No measured shift was compared for P.", "limits": "There is no silicon channel, gate metal or fixed charge, and the layer was put at the interface by hand. The potentials have no explicit long-range electrostatics. PET-MAD's energies favour large dipoles more than r²SCAN's do, so it probably exaggerates differences between layers. The slab's free faces can set its gap. The melt's height is fixed by an assumed volume for each oxide, which the added thickness mostly repeats.", "note": "This is one small glass. Its step scatters from glass to glass by 0.6 to 1.2 V, depending on the layer, so only the mean of many is a prediction. A state's shares are as our DFT code divides it among the atoms, and another division would give other shares.", "caution": "Some of these results are doubtful; see the notes after them.", "zero_of_the_shifts": "The blank only adds HfO₂ to HfO₂, which should shift nothing, yet its vacuum step lies 0.26 ± 0.05 V from that of the stack with no layer, for an unknown cause. So the zero of these shifts is unsure by about that much, and those from the blank were mostly more negative than the measured ones. This layer's mean shift is negative from the blank and positive from the stack with no layer, so the calculation doesn't show which way it moves a threshold.", "threshold_shift_of_all_cells_V": {"mean": -0.204, "standard_error": 0.08, "cells": 128, "mean_from_the_stack_with_no_layer": 0.061}, "r2SCAN": {"vacuum_step_hafnia_less_silica_eV": -0.192, "slab_gap_eV": 4.311, "highest_filled_state_shares": {"Si": 0.0, "O": 0.95, "Hf": 0.04, "Dy": 0.0, "P": 0.0}, "lowest_empty_state_shares": {"Si": 0.23, "O": 0.69, "Hf": 0.01, "Dy": 0.07, "P": 0.0}, "threshold_shift_V": -1.056, "largest_force_left_eV_per_angstrom": 0.213, "dopants": {"Dy": {"effective_coordination_number": 4.85, "oxygen_bond_angstrom": 2.21, "share_of_its_oxygens_on_Si": 0.29, "share_of_its_oxygens_on_Hf": 0.57}, "P": {"effective_coordination_number": 3.86, "oxygen_bond_angstrom": 1.536, "share_of_its_oxygens_on_Si": 0.31, "share_of_its_oxygens_on_Hf": 0.31}}, "Si_O_Si_bridges": 42, "oxygens_on_one_Si": 12, "O_O_bonds": 0}, "structure_from_the_learned_potentials": {"cell_angstrom": [10.5, 10.5, 30.0], "elements": "Si O O O O O O Si O Si O O Si O Si Si O O O O O O O Si O Si Si Si O Si O O Si O Si O O O Si Si O O O O O O Si Si O O O O O O Si Si O O O O O Si Si O O O O Si O Si O Si Hf O O Hf O O Hf Hf Hf O O Hf O O Hf O O O O O O Hf Hf O O Hf O O O O O O O O Hf O O Hf O O Hf Hf O O Hf O O O O O O Hf O Hf O O O Hf O O O Hf Hf Hf Hf O O O O O Hf Hf Dy P O Dy O P O O O P O O O O O Dy O O O O P O Dy O", "tags": "111010101010111010011001010101100011111010010110000111001101001101000001211112221112221121212212111211121112221221221211222121111212212121212222111111111111111111111111", "positions_angstrom": [[7.12, 1.865, 15.177], [2.207, 10.291, 11.479], [4.047, 5.938, 12.864], [4.388, 4.452, 6.223], [2.466, 7.644, 11.965], [7.135, 4.186, 6.156], [2.188, 2.441, 11.945], [8.097, 5.47, 6.532], [6.181, 2.802, 12.324], [2.338, 1.19, 5.968], [6.268, 1.543, 9.923], [5.652, 2.505, 7.601], [5.512, 7.332, 9.798], [6.9, 6.514, 10.049], [9.019, 4.794, 11.616], [0.326, 8.301, 8.593], [8.096, 8.289, 11.881], [5.387, 7.601, 8.201], [7.51, 8.94, 7.134], [6.983, 0.214, 11.915], [10.089, 2.983, 15.968], [2.685, 3.723, 7.936], [7.8, 0.941, 7.725], [1.302, 3.583, 11.151], [9.202, 10.196, 5.579], [5.992, 1.457, 11.523], [0.176, 9.542, 5.91], [3.225, 6.184, 11.519], [9.549, 5.746, 5.831], [3.012, 1.194, 11.278], [9.651, 6.258, 11.22], [5.148, 8.707, 5.939], [6.307, 1.23, 8.372], [0.181, 9.492, 7.525], [1.615, 8.836, 11.183], [6.35, 3.19, 15.586], [9.484, 8.25, 9.519], [4.167, 6.533, 10.244], [7.361, 5.165, 9.261], [5.132, 10.328, 6.196], [8.097, 5.047, 12.919], [1.743, 5.409, 5.996], [5.978, 4.854, 8.437], [2.166, 4.997, 11.144], [0.517, 6.892, 7.803], [3.274, 1.599, 9.715], [5.755, 8.496, 17.469], [0.481, 6.482, 6.229], [0.49, 7.967, 5.443], [2.345, 2.781, 5.51], [3.814, 0.568, 5.65], [5.69, 8.613, 10.826], [1.593, 8.528, 9.593], [10.328, 3.837, 11.777], [2.765, 4.144, 6.365], [6.256, 7.944, 6.871], [8.05, 4.251, 10.406], [3.79, 3.969, 14.86], [8.501, 5.274, 8.107], [4.478, 0.919, 11.868], [6.557, 0.323, 5.533], [7.849, 10.387, 6.464], [6.741, 9.138, 11.958], [0.136, 8.665, 11.803], [1.267, 0.123, 5.338], [1.085, 2.919, 9.666], [5.297, 0.058, 7.821], [2.272, 2.344, 8.681], [1.971, 1.234, 7.551], [5.749, 4.013, 7.047], [7.004, 6.656, 6.252], [9.422, 7.844, 11.091], [10.057, 2.093, 24.227], [5.011, 0.573, 19.916], [4.17, 8.737, 17.738], [0.522, 5.613, 20.443], [1.988, 7.277, 21.007], [3.659, 3.842, 24.653], [2.217, 7.34, 23.131], [4.808, 5.59, 24.219], [0.057, 4.956, 16.635], [7.366, 2.088, 18.931], [6.738, 9.266, 18.538], [10.055, 5.592, 24.235], [6.057, 5.591, 22.634], [6.099, 0.34, 24.601], [3.194, 4.044, 19.237], [4.862, 3.545, 20.212], [8.908, 7.343, 24.662], [4.404, 5.934, 19.65], [8.911, 0.349, 24.661], [1.981, 0.352, 20.994], [8.908, 3.841, 24.657], [4.806, 9.088, 24.225], [0.518, 8.936, 20.587], [0.807, 9.085, 22.65], [9.999, 4.983, 18.633], [0.741, 2.024, 20.421], [8.248, 1.232, 16.256], [0.85, 3.844, 24.6], [6.887, 7.329, 20.891], [6.208, 9.155, 15.998], [2.325, 2.188, 19.008], [3.335, 9.089, 22.837], [9.941, 7.297, 20.455], [1.705, 8.929, 18.963], [3.092, 7.438, 19.225], [8.586, 2.093, 22.838], [0.851, 0.342, 24.6], [7.472, 7.342, 23.128], [10.024, 0.118, 20.229], [3.659, 7.34, 24.652], [10.058, 9.092, 24.237], [6.128, 5.489, 20.453], [8.585, 9.094, 22.85], [3.331, 5.591, 22.836], [6.166, 2.024, 20.512], [0.814, 2.091, 22.644], [9.086, 7.968, 15.242], [7.288, 0.288, 21.046], [0.805, 5.595, 22.648], [3.338, 2.089, 22.843], [6.1, 3.847, 24.6], [8.703, 3.642, 19.363], [3.66, 0.338, 24.656], [6.066, 9.205, 20.527], [9.98, 2.168, 18.807], [7.342, 3.834, 21.031], [2.049, 3.9, 20.929], [7.473, 0.343, 23.133], [4.203, 8.672, 20.327], [8.584, 5.593, 22.847], [6.099, 7.337, 24.596], [8.552, 6.123, 14.62], [7.47, 3.844, 23.128], [6.452, 5.095, 16.817], [4.806, 2.09, 24.232], [9.888, 9.395, 17.154], [6.06, 2.097, 22.649], [6.472, 5.873, 14.922], [0.849, 7.343, 24.61], [6.06, 9.086, 22.643], [2.221, 3.84, 23.127], [2.222, 0.339, 23.129], [5.569, 4.427, 13.57], [5.61, 9.683, 14.692], [2.007, 4.184, 16.7], [2.739, 7.712, 14.405], [4.365, 4.464, 17.274], [10.298, 8.28, 16.199], [10.424, 5.548, 14.719], [6.254, 8.878, 13.527], [3.215, 6.217, 15.853], [3.324, 4.692, 16.094], [1.044, 8.565, 15.318], [6.065, 0.68, 14.645], [10.023, 3.768, 20.874], [8.402, 2.188, 14.172], [6.061, 6.941, 17.397], [3.131, 0.098, 19.133], [8.446, 5.13, 16.37], [10.435, 0.714, 14.806], [0.15, 6.996, 16.989], [4.127, 9.462, 14.606], [9.542, 1.773, 15.249], [7.1, 4.91, 18.755], [8.724, 0.323, 18.457], [1.973, 5.695, 18.963]]}, "structure_after_r2SCAN": {"cell_angstrom": [10.5, 10.5, 30.0], "elements": "Si O O O O O O Si O Si O O Si O Si Si O O O O O O O Si O Si Si Si O Si O O Si O Si O O O Si Si O O O O O O Si Si O O O O O O Si Si O O O O O Si Si O O O O Si O Si O Si Hf O O Hf O O Hf Hf Hf O O Hf O O Hf O O O O O O Hf Hf O O Hf O O O O O O O O Hf O O Hf O O Hf Hf O O Hf O O O O O O Hf O Hf O O O Hf O O O Hf Hf Hf Hf O O O O O Hf Hf Dy P O Dy O P O O O P O O O O O Dy O O O O P O Dy O", "tags": "111010101010111010011001010101100011111010010110000111001101001101000001211112221112221121212212111211121112221221221211222121111212212121212222111111111111111111111111", "positions_angstrom": [[7.361, 0.955, 15.577], [2.22, 10.256, 11.436], [3.994, 5.803, 12.902], [4.388, 4.452, 6.223], [2.519, 7.58, 11.924], [7.135, 4.186, 6.156], [2.158, 2.398, 11.933], [8.097, 5.47, 6.532], [6.334, 2.688, 12.27], [2.338, 1.19, 5.968], [6.319, 1.402, 9.943], [5.652, 2.505, 7.601], [5.506, 7.282, 9.789], [6.908, 6.489, 10.043], [9.024, 4.741, 11.553], [0.326, 8.301, 8.593], [8.123, 8.275, 11.762], [5.387, 7.601, 8.201], [7.51, 8.94, 7.134], [6.862, 0.062, 12.076], [10.207, 2.064, 16.245], [2.685, 3.723, 7.936], [7.8, 0.941, 7.725], [1.295, 3.541, 11.136], [9.202, 10.196, 5.579], [6.006, 1.341, 11.543], [0.176, 9.542, 5.91], [3.214, 6.131, 11.52], [9.549, 5.746, 5.831], [3.002, 1.167, 11.266], [9.645, 6.2, 11.15], [5.148, 8.707, 5.939], [6.307, 1.23, 8.372], [0.181, 9.492, 7.525], [1.654, 8.779, 11.194], [6.623, 2.168, 16.228], [9.487, 8.234, 9.494], [4.222, 6.41, 10.274], [7.366, 5.148, 9.253], [5.132, 10.328, 6.196], [8.113, 4.935, 12.864], [1.743, 5.409, 5.996], [5.978, 4.854, 8.437], [2.162, 4.948, 11.132], [0.517, 6.892, 7.803], [3.285, 1.614, 9.711], [5.947, 7.49, 17.434], [0.481, 6.482, 6.229], [0.49, 7.967, 5.443], [2.345, 2.781, 5.51], [3.814, 0.568, 5.65], [5.654, 8.559, 10.807], [1.599, 8.509, 9.585], [10.317, 3.783, 11.729], [2.765, 4.144, 6.365], [6.256, 7.944, 6.871], [8.038, 4.194, 10.36], [4.25, 3.473, 14.774], [8.501, 5.274, 8.107], [4.46, 0.934, 11.872], [6.557, 0.323, 5.533], [7.849, 10.387, 6.464], [6.722, 8.984, 11.962], [0.17, 8.585, 11.788], [1.267, 0.123, 5.338], [1.073, 2.897, 9.644], [5.297, 0.058, 7.821], [2.272, 2.344, 8.681], [1.971, 1.234, 7.551], [5.749, 4.013, 7.047], [7.004, 6.656, 6.252], [9.459, 7.797, 11.058], [10.459, 0.809, 24.204], [5.282, -0.716, 20.133], [4.396, 7.916, 17.531], [0.871, 4.387, 20.445], [2.389, 5.999, 20.932], [4.061, 2.558, 24.631], [2.618, 6.056, 23.109], [5.209, 4.306, 24.197], [0.284, 4.023, 16.678], [7.636, 0.922, 18.939], [6.995, 8.183, 18.481], [10.457, 4.308, 24.213], [6.459, 4.307, 22.612], [6.501, -0.944, 24.579], [3.529, 2.802, 19.272], [5.221, 2.26, 20.152], [9.309, 6.059, 24.64], [4.618, 4.628, 19.813], [9.312, -0.935, 24.639], [2.364, -0.933, 20.972], [9.31, 2.557, 24.635], [5.208, 7.803, 24.203], [0.932, 7.702, 20.575], [1.208, 7.801, 22.628], [10.246, 3.863, 18.658], [1.084, 0.759, 20.422], [8.567, 0.155, 16.426], [1.252, 2.56, 24.578], [7.232, 6.064, 20.866], [6.434, 8.019, 15.888], [2.633, 0.962, 18.987], [3.736, 7.805, 22.815], [10.322, 6.076, 20.503], [2.077, 7.664, 18.929], [3.425, 6.146, 19.083], [8.988, 0.809, 22.816], [1.252, -0.942, 24.578], [7.874, 6.058, 23.106], [10.417, -1.102, 20.328], [4.06, 6.056, 24.63], [10.46, 7.807, 24.215], [6.414, 4.238, 20.482], [8.987, 7.81, 22.828], [3.733, 4.306, 22.814], [6.485, 0.76, 20.53], [1.215, 0.807, 22.622], [9.322, 7.181, 15.414], [7.706, -0.989, 20.951], [1.207, 4.311, 22.626], [3.739, 0.805, 22.821], [6.502, 2.563, 24.578], [9.024, 2.449, 19.368], [4.061, -0.946, 24.634], [6.411, 7.928, 20.512], [10.269, 0.938, 18.878], [7.686, 2.586, 21.024], [2.412, 2.661, 20.936], [7.875, -0.941, 23.111], [4.604, 7.348, 20.103], [8.986, 4.309, 22.825], [6.5, 6.053, 24.574], [8.752, 5.38, 14.785], [7.872, 2.559, 23.106], [6.692, 4.102, 16.931], [5.208, 0.806, 24.21], [10.208, 8.43, 17.388], [6.462, 0.813, 22.627], [6.683, 5.043, 15.092], [1.251, 6.058, 24.587], [6.462, 7.802, 22.621], [2.623, 2.556, 23.105], [2.624, -0.945, 23.107], [5.681, 4.345, 13.375], [5.784, 8.908, 14.818], [2.184, 3.277, 16.246], [3.029, 7.043, 14.704], [4.454, 3.473, 17.279], [10.562, 7.395, 16.354], [10.522, 4.625, 14.738], [6.307, 8.392, 13.453], [3.434, 5.447, 16.094], [3.558, 3.891, 16.063], [1.249, 7.787, 15.457], [6.249, -0.137, 15.028], [10.376, 2.551, 20.864], [8.518, 1.382, 14.473], [6.014, 5.906, 17.603], [3.494, -1.123, 19.072], [8.657, 4.34, 16.497], [10.686, -0.042, 14.823], [0.425, 6.056, 17.025], [4.29, 8.816, 14.783], [9.737, 0.871, 15.438], [7.393, 3.777, 18.79], [8.951, -0.849, 18.702], [2.244, 4.405, 18.853]]}, "notes_on_the_results": {"known_limit": "Where our DFT code holds a lanthanide's 4f shell in the core, it uses pslibrary's PAW files with an added f projector. That projector was set by agreement with VASP, so a repeat in VASP isn't wholly independent. "}, "run_times": ["melt and quench of 2 cells with the learned potential PET-MAD, 64 runs (168 atoms): 2,572 to 6,268 s each on 4 vCPUs (AMD EPYC, Intel Xeon).", "r²SCAN relaxation in our DFT code, 128 runs (168 atoms): 143 to 1,090 s each on 16 vCPUs (AMD EPYC, Intel Xeon).", "HSE06 single point in our DFT code, 4 runs (168 atoms): 658 to 1,428 s each on 16 vCPUs (AMD EPYC, Intel Xeon)."]}